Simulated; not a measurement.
{"formula": "Y4Cu7O16", "space_group": "P-1", "property": "relaxed structure and formation energy", "method": {"name": "r²SCAN", "program": "dft", "known_error": "On oxides and halides in our tests, it missed measured formation enthalpies by 0.07 eV per atom and volumes by 1% on average. Its competing phases and elements may have used any of our builds. Put on one zero, their energies agreed within 0.13 meV per atom in nine of ten, but about one magnetic run in fifty ended in another state."}, "notes": ["A learned potential took the relaxation's first steps, and DFT finished it. No distortion of lower symmetry was looked for, except any that an order of spins or orbitals brings, so the crystal may be unstable against one.", "The hull is built from a list of measured and predicted phases of these elements, in the same method. Most of those were relaxed by a learned potential and then loosely by DFT, which in a few left the potential's cell as it was.", "In our tests the cohesive energies of 22 transition metals missed by 0.4 eV per atom on average, and a compound carries its elements' errors in proportion.", "A label such as Y1 counts that element's sites, in the structure's order.", "The formation energy is relative to hcp Y (ferromagnetic in r²SCAN, unlike the real metal; the moments lower that metal by about 40 meV per Y atom), fcc Cu and O₂ molecules.", "Our list of phases has no other structure of this formula, so none was compared.", "The relaxed crystal is itself among the listed phases, one from the Materials Project.", "r²SCAN can choose the wrong magnetic order, or give one to a crystal that really has none."], "caution": "Some of these results are doubtful; see the notes after them.", "structure": {"cell": {"a": 6.132, "b": 10.005, "c": 10.171, "alpha": 101.65, "beta": 97.11, "gamma": 97.13}, "sites": [["Y", "2i", 0.1052, 0.686, 0.5345], ["Y", "2i", 0.1545, 0.8188, 0.2149], ["Y", "2i", 0.3468, 0.1933, 0.2807], ["Y", "2i", 0.4117, 0.3053, 0.973], ["Cu", "1a", 0, 0, 0], ["Cu", "1b", 0, 0, 0.5], ["Cu", "1c", 0, 0.5, 0], ["Cu", "1f", 0.5, 0, 0.5], ["Cu", "2i", 0.136, 0.7468, 0.8739], ["Cu", "2i", 0.2476, 0.4994, 0.7495], ["Cu", "2i", 0.2603, 0.5021, 0.2571], ["Cu", "2i", 0.266, 0.9972, 0.7623], ["Cu", "2i", 0.3631, 0.2453, 0.6217], ["O", "2i", 0.0196, 0.4893, 0.3513], ["O", "2i", 0.0605, 0.8378, 0.7411], ["O", "2i", 0.0691, 0.1742, 0.6091], ["O", "2i", 0.1129, 0.3897, 0.8545], ["O", "2i", 0.1531, 0.105, 0.9006], ["O", "2i", 0.1711, 0.3266, 0.1466], ["O", "2i", 0.2073, 0.6645, 0.0149], ["O", "2i", 0.2333, 0.0141, 0.4027], ["O", "2i", 0.2397, 0.9961, 0.1212], ["O", "2i", 0.2722, 0.3175, 0.481], ["O", "2i", 0.3339, 0.6822, 0.3573], ["O", "2i", 0.3621, 0.8983, 0.6121], ["O", "2i", 0.3807, 0.6102, 0.6534], ["O", "2i", 0.4253, 0.8152, 0.8903], ["O", "2i", 0.4526, 0.1613, 0.7639], ["O", "2i", 0.4877, 0.5161, 0.1526]], "relaxed_in": "r²SCAN", "before_relaxation": {"source": "a calculated one from the Materials Project", "space_group": "P-1", "cell": {"a": 6.226, "b": 10.124, "c": 10.263, "alpha": 101.4, "beta": 96.96, "gamma": 97.55}, "sites": [["Y", "2i", 0.1022, 0.6854, 0.5336], ["Y", "2i", 0.155, 0.818, 0.2157], ["Y", "2i", 0.3488, 0.1931, 0.28], ["Y", "2i", 0.4123, 0.3069, 0.9737], ["Cu", "1a", 0, 0, 0], ["Cu", "1b", 0, 0, 0.5], ["Cu", "1c", 0, 0.5, 0], ["Cu", "1f", 0.5, 0, 0.5], ["Cu", "2i", 0.1329, 0.7466, 0.8731], ["Cu", "2i", 0.2472, 0.5018, 0.7508], ["Cu", "2i", 0.261, 0.501, 0.2576], ["Cu", "2i", 0.2659, 0.9994, 0.7616], ["Cu", "2i", 0.365, 0.2464, 0.6213], ["O", "2i", 0.0178, 0.4889, 0.3524], ["O", "2i", 0.06, 0.8386, 0.7395], ["O", "2i", 0.0686, 0.1757, 0.6093], ["O", "2i", 0.1123, 0.392, 0.8588], ["O", "2i", 0.1518, 0.1072, 0.8992], ["O", "2i", 0.1735, 0.3237, 0.1462], ["O", "2i", 0.2035, 0.6622, 0.0148], ["O", "2i", 0.2363, 0.0119, 0.4017], ["O", "2i", 0.2395, 0.9954, 0.1215], ["O", "2i", 0.2718, 0.3162, 0.4775], ["O", "2i", 0.3308, 0.6826, 0.3576], ["O", "2i", 0.3635, 0.8984, 0.612], ["O", "2i", 0.3795, 0.6116, 0.6512], ["O", "2i", 0.4256, 0.8126, 0.8904], ["O", "2i", 0.4549, 0.1644, 0.7657], ["O", "2i", 0.4889, 0.5145, 0.1502]]}}, "values": {"formation_energy_eV_per_atom": -1.857, "energy_above_hull_meV_per_atom": 57, "cohesive_energy_eV_per_atom": 5.16, "band_gap_eV": 0.13, "density_g_per_cm3": 5.85, "volume_Å3_per_atom": 11.1, "magnetic_order": "ferrimagnetic", "kind_of_order_is_decided_in_this_method": true, "net_moment_μB_per_formula_unit": 0.0, "dimensions_of_bonding": 3, "is_polar": false, "nearest_neighbours_Å": {"Cu–O": 1.79, "Y–O": 2.21}, "neighbours": {"Y1, Y2, Y3 and Y4": "8 O at 2.21 to 2.46 Å", "Cu1, Cu5, Cu6 and Cu9": "4 O at 1.79 to 1.90 Å and 2 Cu at 2.75 to 2.87 Å [CuO₄ square, angles 84 to 97°]", "Cu2": "4 O (2 at 1.83 and 2 at 1.84 Å) [CuO₄ square, angles 83 to 97°]", "Cu3": "6 O (4 at 1.92 and 2 at 2.73 Å) and 2 Cu at 2.89 Å [CuO₄ square, angles 84 to 96°; 2 more O at 3.16 Å]", "Cu4": "4 O (2 at 1.84 and 2 at 1.88 Å) and 2 Cu at 2.79 Å [CuO₄ square, angles 87 to 93°]", "Cu7": "4 O (1 at 1.85 and 3 at 1.86 Å) and 1 Cu at 2.89 Å [CuO₄ square, angles 85 to 95°]", "Cu8": "5 O (4 at 1.85 to 1.88 and 1 at 2.66 Å) [CuO₄ square, angles 84 to 97°; 1 more O at 2.86 Å]", "O1, O2, O3, O4, O5, O7, O8, O11, O12, O15 and O16": "2 Cu at 1.82 to 1.92 Å (110 to 117° apart) and 2 Y at 2.30 to 2.46 Å", "O6": "3 Cu (1 at 1.86, 1 at 1.90 and 1 at 2.73 Å, the nearest two 116° apart) and 2 Y at 2.35 and 2.43 Å", "O9, O10 and O13": "1 Cu at 1.79 to 1.81 Å and 2 Y at 2.21 to 2.34 Å", "O14": "2 Cu at 1.79 and 2.66 Å and 2 Y at 2.24 and 2.36 Å"}, "shortest_distances_of_other_pairs_Å": {"Y–Cu": 3.16, "Y–Y": 3.58}, "lowest_mixture_of_other_formulas": [{"formula": "YCu2O4", "space_group": "C2/c", "share_of_atoms": 0.907, "formation_energy_eV_per_atom": -1.91, "structure_is_from": "the Materials Project"}, {"formula": "O2", "space_group": "C2/m", "share_of_atoms": 0.046, "formation_energy_eV_per_atom": -0.028, "structure_is_from": "the Materials Project"}, {"formula": "Y2O3", "space_group": "Ia-3", "share_of_atoms": 0.046, "formation_energy_eV_per_atom": -3.871, "structure_is_from": "the Materials Project"}], "energy_above_that_mixture_meV_per_atom": 57}, "notes_on_the_results": {"notes": ["Through its 8 O, each Y shares edges with 4 Y and 3 to 5 Cu, and corners with 6 to 8 Cu. Through its 4 to 6 O, each Cu shares edges with 2 to 4 Y and 0 to 2 Cu, and corners with 4 Y and 1 to 5 Cu (Cu–O–Cu 75 to 117°).", "Whether the band gap is direct is left open, since the calculated cell is nearly 4 copies of a smaller one, whose bands it folds together.", "Without a U, the gap in r²SCAN of a compound with moments on an open d shell can be several times too narrow."]}, "run_times": {"relaxation_and_ground_state": ["The learned potential PET-MAD, first guess at the structure, which DFT may not use (54 atoms): 31 s on 4 vCPUs (AMD EPYC).", "r²SCAN single point, 27 runs: from 26 s (54 atoms, 16 k-points, spin-polarised) to 15 min (108 atoms, 84 k-points, spin-polarised) on 16 vCPUs (AMD EPYC), summing to 70 min.", "r²SCAN relaxation, 2 runs (54 atoms, 72 k-points): 2.8 min (5 steps) and 4.4 min (spin-polarised, 7 steps) on 16 vCPUs (AMD EPYC).", "r²SCAN single point with band energies, 2 runs (54 atoms, 168 k-points, spin-polarised): 4.2 min (bands at 59 k-points) and 6.6 min (bands at 156 k-points) on 16 vCPUs (AMD EPYC).", "Together these used 23 vCPU-hours."]}}